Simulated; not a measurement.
{"formula": "Sc2ZrGa3", "space_group": "Cmmm", "property": "Bader charges", "method": {"name": "r²SCAN, with Bader's analysis of the density", "program": "our DFT code", "known_error": "In our tests on over 100 crystals, our DFT code's and VASP's mean charges of an element differed by 0.01 e in the median, and by about 0.3 e at most, in perchlorates, where our DFT code's match a calculation with all the electrons."}, "notes": ["A Bader charge is not an oxidation state: in a salt it's usually smaller, and in an alloy it also counts how the atoms share the space.", "Our own script averages the atoms' charges, and gives any maximum of the density on a bond between two like atoms of a non-metal or metalloid to those atoms.", "Electrons between the atoms, as in an electride, count as an atom's unless the density has a maximum there."], "values": {"mean_charges_e": {"Sc": 1.35, "Zr": 1.02, "Ga": -1.24}, "mean_basin_volumes_Å3": {"Sc": 12.3, "Zr": 17.2, "Ga": 23.5}}, "structure": {"cell": {"a": 4.853, "b": 14.511, "c": 3.189}, "sites": [["Sc", "4i", 0, 0.3349, 0], ["Zr", "2a", 0, 0, 0], ["Ga", "2c", 0.5, 0, 0.5], ["Ga", "4j", 0, 0.169, 0.5]], "relaxed_in": "r²SCAN", "starting_structure": "a calculated one from the Alexandria database"}, "ground_state": {"method": "r²SCAN", "program": "our DFT code", "energy_above_hull_meV_per_atom": 129, "magnetic_order": "none"}, "run_times": {"this_property": ["Our DFT code, r²SCAN single point with Bader charges (6 atoms, 780 k-points): 20 s on 4 vCPUs (AMD EPYC)."]}}